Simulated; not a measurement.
{"material": "VH₂ on 4H-SiC(0001)", "family": "contacts to silicon carbide", "design": {"semiconductor": "4H-SiC", "face": "(0001)", "contact": "VH2"}, "name": "VH₂ on 4H-SiC(0001)", "semiconductor": "4H-SiC", "semiconductor_face": "(0001)", "contact": "VH2", "contact_structure": "relaxed from COD 1538936", "contact_space_group": "Fm-3m", "spin": "none, so any magnetic order is left out", "terminating_element": null, "segregated_element": null, "method": "Periodic cells of alternating semiconductor and contact, each with two interfaces and its own orientation of the contact, which takes the strain. The learned potential PET-MAD chose each cell's endings and arrangement. Our DFT code then relaxed all but the semiconductor's middle in r²SCAN (PAW, 480 eV). A barrier joins r²SCAN's Fermi level to the bulk's HSE06 band edges through the electrostatic potential in that middle, with spin–orbit coupling in the valence edge. It is the named face's, and the interface energy is the mean of that face's and the opposite one's. The interface energy is against the bulk semiconductor and the strained contact, whose strain energy is the learned potential's, at the chemical potentials given, which are in the middle of any range that is left free, and against the pure element for any added atoms. That with no reservoir has each cell at the potentials that favour it least, of those that the two crystals allow. A relaxation has settled once its forces are under 0.12 eV/Å and the next step promises under 0.03 eV, or once they are under 0.35 eV/Å and two steps have gained under 0.03 eV.", "check_against_measurements": {"summary": "This method failed its comparison with measurements on such contacts. Against 8 published barriers of cleanly laid or reacted contacts on bare 6H-SiC, it was 0.39 eV off (root mean square), and 0.18 eV too high on average. Seven more, on oxygen-covered 3C-SiC, were 0.71 eV too low. Over all 15, the difference between two contacts was 0.51 eV off, which is worse than the 0.41 eV of predicting none, and had the right sign in only 12 of 23 pairs that differ by 0.2 eV or more. Most compounds, and interface energies, are unchecked. The calculated gaps are 0.11 to 0.14 eV under the measured ones in Hara's thesis (Kyoto University). So these values are this method's, and aren't known to be a real contact's.", "properties": {}}, "notes": ["with one cell, the barrier is that of the arrangement found, and another search could give a different one", "on this polar face the barrier is rough, as the potential's slope in the semiconductor's middle is followed in a straight line to the face", "every interface is clean and at 0 K; the search lets the outer 3 to 4 Å of each crystal mix, which for a reactive metal can take up most or all of the contact, as that may be only 11 Å thick", "the search is short and can miss the lowest arrangement, and the barriers have no image lowering or band bending", "the k-mesh is shifted to leave out the zone's centre, so states at a band's very edge aren't sampled; a negative barrier means that the Fermi level lies in the band, and its size is rough", "VASP supplied the band edges' small steps from the k-mesh to the true extrema, and the spin–orbit shift", "the search could add or remove outer atoms, so the element that meets the contact needn't be the one that usually ends this face"], "electron_barrier_eV": 0.52, "hole_barrier_eV": 2.62, "hse06_band_gap_eV": 3.14, "interface_energy_J_per_m2": 0.78, "interface_energy_with_no_reservoir_J_per_m2": 1.48, "values_are": "means over the cells", "cells_without_a_result": 0, "barrier_standard_error_eV": 0.27, "barrier_standard_error_is": "from the 0.27 eV by which such a contact's cells usually scatter", "chemical_potentials_against_the_elements_eV": {"Si": -0.36, "C": -0.36, "V": -0.35, "H": -0.18}, "cells": [{"contact_face": "(111)", "contact_strains_percent": [3.9, 3.9], "area_angstrom2": 24.6, "formula": "C27H30Si30V18", "electron_barrier_eV": 0.52, "hole_barrier_eV": 2.62, "interface_energy_J_per_m2": 0.78, "rough_electron_barrier_at_the_opposite_face_eV": 1.08, "k_mesh": [6, 6, 1], "largest_force_eV_per_angstrom": 0.075, "relaxation_settled": true, "thickest_mixed_layer_angstrom": 0.0, "contact_atoms": 48, "contact_atoms_over_3.6_angstrom_from_the_semiconductors": 36, "structure_from_the_learned_potential": {"lattice_angstrom": [[0.0, 5.327, 0.0], [-4.614, -2.664, 0.0], [-1.476, -2.62, 37.853]], "species": ["H", "H", "H", "V", "V", "V", "H", "H", "H", "H", "H", "H", "V", "V", "V", "Si", "Si", "Si", "C", "C", "C", "Si", "Si", "Si", "C", "C", "C", "Si", "Si", "Si", "C", "C", "C", "Si", "Si", "Si", "C", "C", "C", "Si", "Si", "Si", "C", "C", "C", "Si", "Si", "Si", "C", "C", "C", "Si", "Si", "Si", "C", "C", "C", "Si", "Si", "Si", "C", "C", "C", "Si", "Si", "Si", "C", "C", "C", "Si", "Si", "Si", "V", "V", "V", "H", "H", "H", "H", "H", "H", "V", "V", "V", "H", "H", "H", "H", "H", "H", "V", "V", "V", "H", "H", "H", "H", "H", "H", "V", "V", "V", "H", "H", "H"], "cartesian_positions_angstrom": [[-4.623, 2.663, -16.842], [-3.085, -0.001, -16.842], [-1.547, 2.663, -16.842], [-4.624, 0.888, -16.311], [-1.548, 0.888, -16.311], [-3.086, 3.552, -16.311], [-1.548, 4.438, -15.778], [-4.624, -0.889, -15.778], [-3.086, 1.775, -15.778], [-1.541, 0.883, -14.494], [-3.079, 3.546, -14.494], [-4.617, 0.883, -14.494], [-1.539, -0.892, -13.95], [-4.615, -0.892, -13.95], [-3.077, 1.772, -13.95], [-3.076, -0.004, -12.26], [-4.614, 2.66, -12.26], [-1.538, 2.66, -12.26], [-3.077, -0.003, -10.391], [-1.539, 2.661, -10.391], [-4.614, 2.661, -10.391], [-4.615, -0.89, -9.759], [-1.539, 4.437, -9.759], [-3.077, 1.773, -9.759], [-1.539, 4.437, -7.881], [-4.614, -0.89, -7.881], [-3.076, 1.774, -7.882], [-3.076, 3.55, -7.238], [-4.614, 0.886, -7.238], [-1.538, 0.886, -7.238], [-1.538, 0.887, -5.352], [-3.075, -1.777, -5.351], [-4.613, 0.887, -5.352], [-4.614, -0.889, -4.722], [-1.538, 4.439, -4.722], [-3.076, 1.775, -4.722], [-4.614, -0.888, -2.836], [-1.538, 4.44, -2.836], [-3.076, 1.776, -2.836], [-3.076, 0.0, -2.205], [0.0, 0.0, -2.205], [-1.538, 2.664, -2.205], [-3.076, 0.0, -0.312], [0.0, 0.0, -0.312], [-1.538, 2.664, -0.312], [-4.614, -0.888, 0.312], [-1.538, 4.44, 0.312], [-3.076, 1.776, 0.312], [-4.614, -0.888, 2.199], [-1.538, 4.44, 2.199], [-3.076, 1.776, 2.199], [-1.538, 0.888, 2.83], [-3.076, -1.776, 2.83], [-4.614, 0.888, 2.83], [-1.538, 0.89, 4.733], [-3.075, -1.774, 4.733], [-4.614, 0.89, 4.733], [-4.614, -0.886, 5.344], [-1.538, 4.441, 5.345], [-3.076, 1.777, 5.344], [-1.536, 4.441, 7.249], [-3.074, 1.778, 7.248], [-4.612, -0.886, 7.248], [-4.613, 2.666, 7.864], [-1.537, 2.665, 7.864], [-3.075, 0.002, 7.864], [-0.009, 5.326, 9.771], [-1.547, 2.662, 9.771], [-3.084, -0.002, 9.771], [-3.079, 1.777, 10.368], [-1.541, 4.44, 10.368], [-0.003, 1.777, 10.368], [-4.582, 2.688, 12.187], [-1.506, 2.688, 12.187], [-3.044, 0.024, 12.187], [-1.508, 0.911, 12.66], [-4.583, 0.911, 12.66], [-3.045, 3.574, 12.66], [-4.571, -2.627, 13.993], [-1.496, 2.7, 13.993], [-3.033, 0.037, 13.993], [-4.57, 0.927, 14.478], [-1.495, 0.927, 14.478], [-3.033, -1.737, 14.478], [-1.495, -0.851, 15.036], [-3.032, 1.813, 15.036], [-4.57, -0.851, 15.036], [-4.566, 0.927, 16.29], [-1.491, 0.927, 16.29], [-3.029, -1.737, 16.29], [-1.491, -0.847, 16.838], [-3.029, 1.817, 16.838], [-4.567, -0.847, 16.838], [-3.028, 0.04, 17.389], [-4.566, -2.624, 17.389], [-1.491, 2.704, 17.389], [-1.488, -0.847, 18.65], [-3.026, 1.816, 18.65], [-4.564, -0.847, 18.65], [-3.026, 0.043, 19.2], [-4.564, -2.621, 19.2], [-1.489, 2.706, 19.2], [-4.564, 0.929, 19.74], [-1.489, 0.929, 19.74], [-3.027, -1.734, 19.74]]}, "structure_relaxed_in_r2scan": {"lattice_angstrom": [[0.0, 5.327, 0.0], [-4.614, -2.664, 0.0], [-1.518, -2.658, 37.745]], "species": ["H", "H", "H", "V", "V", "V", "H", "H", "H", "H", "H", "H", "V", "V", "V", "Si", "Si", "Si", "C", "C", "C", "Si", "Si", "Si", "C", "C", "C", "Si", "Si", "Si", "C", "C", "C", "Si", "Si", "Si", "C", "C", "C", "Si", "Si", "Si", "C", "C", "C", "Si", "Si", "Si", "C", "C", "C", "Si", "Si", "Si", "C", "C", "C", "Si", "Si", "Si", "C", "C", "C", "Si", "Si", "Si", "C", "C", "C", "Si", "Si", "Si", "V", "V", "V", "H", "H", "H", "H", "H", "H", "V", "V", "V", "H", "H", "H", "H", "H", "H", "V", "V", "V", "H", "H", "H", "H", "H", "H", "V", "V", "V", "H", "H", "H"], "cartesian_positions_angstrom": [[-4.616, 2.664, -16.805], [-3.078, 0.001, -16.805], [-1.54, 2.664, -16.805], [-4.617, 0.889, -16.246], [-1.541, 0.889, -16.246], [-3.079, 3.553, -16.246], [-1.541, 4.44, -15.752], [-4.617, -0.887, -15.752], [-3.079, 1.777, -15.752], [-1.539, 0.888, -14.454], [-3.077, 3.552, -14.454], [-4.615, 0.888, -14.454], [-1.538, -0.888, -13.962], [-4.614, -0.888, -13.962], [-3.076, 1.776, -13.962], [-3.076, -0.0, -12.264], [-4.614, 2.664, -12.265], [-1.538, 2.664, -12.265], [-3.074, -0.001, -10.379], [-1.538, 2.662, -10.379], [-4.613, 2.664, -10.38], [-4.613, -0.888, -9.767], [-1.536, 4.438, -9.767], [-3.076, 1.775, -9.767], [-1.54, 4.44, -7.875], [-4.612, -0.886, -7.875], [-3.074, 1.773, -7.875], [-3.076, 3.549, -7.246], [-4.615, 0.889, -7.246], [-1.536, 0.888, -7.246], [-1.538, 0.888, -5.349], [-3.074, -1.776, -5.349], [-4.614, 0.886, -5.349], [-4.613, -0.889, -4.727], [-1.537, 4.44, -4.727], [-3.076, 1.776, -4.727], [-4.614, -0.888, -2.836], [-1.538, 4.44, -2.836], [-3.076, 1.776, -2.836], [-3.076, 0.0, -2.205], [0.0, 0.0, -2.205], [-1.538, 2.664, -2.205], [-3.076, 0.0, -0.312], [0.0, 0.0, -0.312], [-1.538, 2.664, -0.312], [-4.614, -0.888, 0.312], [-1.538, 4.44, 0.312], [-3.076, 1.776, 0.312], [-4.614, -0.888, 2.199], [-1.538, 4.44, 2.199], [-3.076, 1.776, 2.199], [-1.538, 0.888, 2.83], [-3.076, -1.776, 2.83], [-4.614, 0.888, 2.83], [-1.539, 0.885, 4.728], [-3.078, -1.775, 4.728], [-4.612, 0.888, 4.727], [-4.617, -0.888, 5.352], [-1.538, 4.437, 5.352], [-3.076, 1.776, 5.352], [-1.541, 4.441, 7.244], [-3.076, 1.775, 7.244], [-4.617, -0.891, 7.244], [-4.615, 2.661, 7.874], [-1.539, 2.664, 7.873], [-3.08, -0.001, 7.874], [-0.001, 5.327, 9.758], [-1.539, 2.664, 9.758], [-3.077, -0.0, 9.758], [-3.076, 1.776, 10.384], [-1.538, 4.44, 10.384], [0.0, 1.776, 10.384], [-4.613, 2.665, 12.166], [-1.537, 2.665, 12.166], [-3.075, 0.002, 12.166], [-1.537, 0.888, 12.624], [-4.613, 0.888, 12.624], [-3.075, 3.552, 12.624], [-4.61, -2.663, 13.932], [-1.535, 2.664, 13.932], [-3.073, 0.0, 13.932], [-4.611, 0.888, 14.401], [-1.535, 0.888, 14.401], [-3.073, -1.776, 14.401], [-1.534, -0.886, 14.976], [-3.072, 1.777, 14.976], [-4.61, -0.886, 14.976], [-4.604, 0.892, 16.233], [-1.529, 0.892, 16.233], [-3.067, -1.771, 16.233], [-1.527, -0.882, 16.79], [-3.065, 1.781, 16.79], [-4.603, -0.882, 16.79], [-3.064, 0.006, 17.329], [-4.602, -2.658, 17.329], [-1.526, 2.669, 17.329], [-1.521, -0.882, 18.59], [-3.059, 1.782, 18.59], [-4.597, -0.882, 18.59], [-3.058, 0.005, 19.127], [-4.596, -2.658, 19.127], [-1.52, 2.669, 19.127], [-4.596, 0.894, 19.683], [-1.52, 0.894, 19.683], [-3.058, -1.77, 19.683]]}}], "notes_on_the_results": {"notes": ["the search could add or remove atoms at the chemical potentials given, as if from a reservoir, and the interface energy includes what that gained; had the two crystals been their only source, with pure elements left over, the same cells would give 1.48 J/m², or less if those elements reacted in turn"]}, "run_times": ["structure search with the learned potential PET-MAD, 2 runs (105 to 245 atoms): 717 to 1,015 s each on 16 vCPUs (AMD EPYC, Intel Xeon).", "r²SCAN relaxation in our DFT code (105 atoms): 160 s on 16 vCPUs (AMD EPYC).", "r²SCAN single point in our DFT code (105 atoms): 292 s on 16 vCPUs (AMD EPYC)."]}